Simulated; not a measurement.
{"formula": "C16H12I2MnN8", "space_group": "C2/c", "property": "electric field gradients and quadrupole couplings", "method": {"name": "r²SCAN+rVV10", "program": "dft", "known_error": "In our tests on 74 crystals, none a known magnet or with a U, 83 quadrupole couplings lay typically 10% from the measured ones, but small ones can be far off, and in four salts with nearly degenerate d orbitals Fe's Mössbauer splittings were mostly 1.6 to 3 times too large."}, "notes": ["The gradients are for atoms at rest. Vzz is the tensor's principal value of largest size. A coupling is the size of eQVzz/h, for the isotope's tabulated quadrupole moment Q (Stone, IAEA, INDC(NDS)-0833, 2021). A site's number counts its element's sites in the structure's order.", "Spin–orbit coupling is left out, which can move the gradients at and beside I. In our tests it moved some heavy elements' by next to nothing, and Bi's in Bi₂Se₃ by over half.", "The gradients are those of the magnetic state, whose order, uneven filling of the orbitals or slight distortion can give a site a gradient or an asymmetry that the structure's symmetry forbids. Where it makes a site's atoms differ, the largest is given. An NQR line leaves out the hyperfine field of that order, which would split it.", "Our tests had no ²H, and no ¹⁴N in a molecule. Where water or a CH₃, NH₃ or NH₄ group turns, a measured coupling is an average, and can be far smaller.", "The remaining notes are on the crystal's structure and ground state.", "Without a U, the gap in r²SCAN+rVV10 of a compound with moments on an open d shell can be several times too narrow.", "r²SCAN+rVV10 can choose the wrong magnetic order, or give one to a crystal that really has none."], "caution": "The crystal's structure or ground state is in some doubt; see the notes after the results.", "structure": {"cell": {"a": 8.176, "b": 13.764, "c": 17.197, "beta": 97.85}, "sites": [["Mn", "4e", 0, 0.2051, 0.25], ["C", "8f", 0.0117, 0.358, 0.3852], ["C", "8f", 0.0217, 0.267, 0.5812], ["C", "8f", 0.0623, 0.1897, 0.5357], ["C", "8f", 0.1432, 0.2999, 0.6391], ["C", "8f", 0.1776, 0.4585, 0.0726], ["C", "8f", 0.1794, 0.3147, 0.3971], ["C", "8f", 0.2086, 0.0669, 0.8632], ["C", "8f", 0.2413, 0.366, 0.1885], ["N", "8f", 0.0256, 0.421, 0.0617], ["N", "8f", 0.0901, 0.3275, 0.1779], ["N", "8f", 0.2069, 0.2412, 0.349], ["N", "8f", 0.2116, 0.1493, 0.5457], ["H", "8f", 0.0263, 0.159, 0.0109], ["H", "8f", 0.0988, 0.301, 0.9269], ["H", "8f", 0.0862, 0.0351, 0.8536], ["H", "8f", 0.1218, 0.3593, 0.6781], ["H", "8f", 0.1767, 0.1584, 0.7603], ["H", "8f", 0.2059, 0.4895, 0.5287], ["I", "8f", 0.197, 0.0797, 0.1713]], "relaxed_in": "r²SCAN+rVV10", "starting_structure": "a measured one from the Crystallography Open Database"}, "values": {"sites": {"Mn": {"Vzz_1e21_V_per_m2": -0.54, "asymmetry": 0.56, "isotope": "55Mn", "quadrupole_coupling_size_MHz": 4.34, "highest_NQR_line_MHz": 1.23}, "C1": {"Vzz_1e21_V_per_m2": 2.35, "asymmetry": 0.61}, "C2": {"Vzz_1e21_V_per_m2": 3.37, "asymmetry": 0.04}, "C3": {"Vzz_1e21_V_per_m2": 4.01, "asymmetry": 0.5}, "C4": {"Vzz_1e21_V_per_m2": 3.95, "asymmetry": 0.72}, "C5": {"Vzz_1e21_V_per_m2": 4.34, "asymmetry": 0.62}, "C6": {"Vzz_1e21_V_per_m2": 2.54, "asymmetry": 0.63}, "C7": {"Vzz_1e21_V_per_m2": 3.48, "asymmetry": 0.12}, "C8": {"Vzz_1e21_V_per_m2": 3.64, "asymmetry": 0.64}, "N1": {"Vzz_1e21_V_per_m2": -10.4, "asymmetry": 0.35, "isotope": "14N", "quadrupole_coupling_size_MHz": 5.13, "highest_NQR_line_MHz": 4.3}, "N2": {"Vzz_1e21_V_per_m2": -7.61, "asymmetry": 0.19, "isotope": "14N", "quadrupole_coupling_size_MHz": 3.76, "highest_NQR_line_MHz": 3.0}, "N3": {"Vzz_1e21_V_per_m2": -7.42, "asymmetry": 0.19, "isotope": "14N", "quadrupole_coupling_size_MHz": 3.67, "highest_NQR_line_MHz": 2.93}, "N4": {"Vzz_1e21_V_per_m2": -10.1, "asymmetry": 0.32, "isotope": "14N", "quadrupole_coupling_size_MHz": 5.01, "highest_NQR_line_MHz": 4.16}, "H1": {"Vzz_1e21_V_per_m2": 2.64, "asymmetry": 0.05, "isotope": "2H", "quadrupole_coupling_size_MHz": 0.182, "highest_NQR_line_MHz": 0.139}, "H2": {"Vzz_1e21_V_per_m2": 2.81, "asymmetry": 0.05, "isotope": "2H", "quadrupole_coupling_size_MHz": 0.194, "highest_NQR_line_MHz": 0.148}, "H3": {"Vzz_1e21_V_per_m2": 2.72, "asymmetry": 0.05, "isotope": "2H", "quadrupole_coupling_size_MHz": 0.188, "highest_NQR_line_MHz": 0.143}, "H4": {"Vzz_1e21_V_per_m2": 2.67, "asymmetry": 0.05, "isotope": "2H", "quadrupole_coupling_size_MHz": 0.185, "highest_NQR_line_MHz": 0.141}, "H5": {"Vzz_1e21_V_per_m2": 2.82, "asymmetry": 0.07, "isotope": "2H", "quadrupole_coupling_size_MHz": 0.195, "highest_NQR_line_MHz": 0.15}, "H6": {"Vzz_1e21_V_per_m2": 2.57, "asymmetry": 0.04, "isotope": "2H", "quadrupole_coupling_size_MHz": 0.178, "highest_NQR_line_MHz": 0.135}, "I": {"Vzz_1e21_V_per_m2": 17.2, "asymmetry": 0.18, "Vzz_axis": "towards a neighbouring Mn", "isotope": "127I", "quadrupole_coupling_size_MHz": 286, "highest_NQR_line_MHz": 85.3}}}, "ground_state": {"method": "r²SCAN+rVV10", "program": "dft", "energy_above_hull_meV_per_atom": 232, "magnetic_order": "ferromagnetic", "kind_of_order_is_decided_in_this_method": false}, "notes_on_the_results": {"notes": ["By Löwdin's projections, I's p orbital along the axis of Vzz holds 1.82 electrons, and the two across it 1.92 each on average. These counts move charge from anions to cations, so they compare only between sites with like neighbours, and to about 0.03 electron. In our tests an imbalance of under 0.2 electron followed the gradient poorly.", "The remaining notes are on the crystal's structure and ground state.", "Its volume ends 5% smaller than in the measured structure from which it began. The calculation leaves out thermal and zero-point expansion.", "The magnetic order is undecided, since the lowest states are too close to rank with confidence. The spins lie 8.0 Å or more apart and hardly couple, so they would be paramagnetic at all but the lowest temperatures."]}, "run_times": {"this_property": ["r²SCAN+rVV10 single point with electric field gradients (78 atoms, 50 k-points, spin-polarised): 2.2 min on 16 vCPUs (Intel Xeon).", "r²SCAN+rVV10 single point (78 atoms, 50 k-points, spin-polarised): 5.2 min on 16 vCPUs (Intel Xeon).", "Together these used 2.0 vCPU-hours."]}}